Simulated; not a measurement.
{"formula": "HgCdI4", "space_group": "P-4m2", "property": "refractive index and optical absorption", "method": {"name": "r²SCAN+rVV10 by independent particles, moved to HSE06's gap, without excitons, local fields, phonons or spin–orbit coupling", "program": "dft", "known_error": "In our tests on 54 crystals with direct gaps over 1.2 eV, it missed the refractive index measured below the gap by 3% on average, while Abbe numbers were about a quarter too high, and absorption near the edge was often only half the measured."}, "notes": ["Local fields would lower the index and the absorption most for light polarised perpendicular to its layers. In our tests on four layered semiconductors, that index less the one within the layers was 0.2 to 0.6 too high, so a large birefringence may be half the real one, and a small one many times too small or of the wrong sign. If p, d or f levels of Hg and I form a band edge, spin–orbit coupling mixes them, which can shrink the spread between polarisations.", "The onsets share the error of HSE06's gap. In our tests on 31 oxides and halides of Zn, Cd, Ga, In, Ge, Sn or Sb, HSE06's gap was nearly always narrower than the measured one, by 0.55 eV on average.", "The remaining notes are on the crystal's structure and ground state.", "The gap of a halide in r²SCAN+rVV10 is typically 25 to 35% too narrow, by our tests.", "With spin–orbit coupling a gap in r²SCAN+rVV10 is usually too narrow, so it needn't be nearer the real one than the gap without."], "caution": "Some of these results are doubtful; see the notes after them.", "values": {"refractive_index_at_long_wavelengths": 2.2, "electronic_permittivity": 4.84, "refractive_index_at_589_nm": 2.36, "refractive_index_at_589_nm_by_polarisation": {"across c": 2.35, "along c": 2.39}, "birefringence_at_long_wavelengths": 0.048, "birefringence_at_589_nm": 0.035, "abbe_number": null, "onset_of_direct_absorption_at_1_per_μm_eV": 2.52, "onset_above_band_gap_eV": 0.04, "onset_of_direct_absorption_at_10_per_μm_eV": 3.37, "direct_absorption_at_589_nm_per_μm": 0, "efficiency_of_an_ideal_solar_cell_0.5_μm_thick_by_direct_absorption_percent": 11.5}, "structure": {"cell": {"a": 4.391, "c": 12.59}, "sites": [["Hg", "1a", 0, 0, 0], ["Cd", "1c", 0.5, 0.5, 0.5], ["I", "2g", 0, 0.5, 0.1405], ["I", "2g", 0, 0.5, 0.6386]], "relaxed_in": "r²SCAN+rVV10", "starting_structure": "a calculated one from the Open Quantum Materials Database"}, "ground_state": {"method": "r²SCAN+rVV10", "program": "dft", "energy_above_hull_meV_per_atom": 17, "magnetic_order": "none"}, "notes_on_the_results": {"notes": ["Every transition is moved up by 0.59 eV, which makes the least direct gap 2.48 eV, as in HSE06. That is also its band gap.", "The transition across r²SCAN+rVV10's least direct gap, at Γ, is allowed: its Kane energy 2|p|²/m is 2.96 eV, as a mean over polarisations (4.4 across c and 0.00 along c). That is summed over the 2 transitions within about 0.03 eV of the lowest.", "Some polarisation reaches 1 per μm at 2.50 eV, and at 2.84 eV all of them do, a spread of 0.34 eV. By axis, it is first reached at 2.50 eV across c and 2.84 eV along c.", "Up to 9 eV, the mean ε₂, smoothed by 0.1 eV, has peaks of 5.1 at 3.9 eV, 7.0 at 7.2 eV and 6.3 at 8.7 eV.", "The mean index rises by 0.2037 from 656 to 486 nm, for an Abbe number of 6.7, which doesn't count, since the crystal absorbs at or near those wavelengths.", "Sunlight (AM1.5G) offers 6.5 mA/cm² above the band gap of 2.48 eV, of which a film 500 nm thick on a mirror, with no reflection at its front, absorbs 5.7. With only the radiative loss of a perfect absorber with that gap, a film's efficiency would be 11.5%.", "Spin–orbit coupling, which is left out, narrows the least direct gap by 0.34 eV, and may move the onsets by as much. A solar cell's efficiency could be far from this one."]}, "run_times": {"this_property": ["HSE06 single point with band energies (6 atoms, 36 k-points, bands at 2 k-points): 12 s on 16 vCPUs (AMD EPYC).", "r²SCAN+rVV10 single point with independent-particle optics (6 atoms, 100 k-points, 50-point k-mesh for the optics, 95 bands, k·p interpolation between the k-points): 64 s on 4 vCPUs (Intel Xeon).", "r²SCAN+rVV10 single point with independent-particle optics (6 atoms, 100 k-points, 1 k-point for the optics, 14 empty bands): 19 s on 4 vCPUs (AMD EPYC).", "Together these used 8.7 vCPU-minutes."]}}